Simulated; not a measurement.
{"formula": "Na2MnGeCl6", "space_group": "R3", "property": "refractive index and optical absorption", "method": {"name": "r²SCAN+U by independent particles, moved to HSE06's gap, without excitons, local fields, phonons or spin–orbit coupling", "program": "dft", "known_error": "We have no test on magnets, and in our tests on 54 other crystals with direct gaps over 1.2 eV, it missed the refractive index measured below the gap by 3% on average."}, "notes": ["In a magnet one shift for all transitions is crude, and those within an ion's own shell, which colour many such crystals, are missing.", "The onsets share the error of HSE06's gap. We have no test on such salts of divalent manganese, and in our tests on ten ionic halides without moments, to which it gave 4 to 6 eV, HSE06 was 1.1 to 2.6 eV narrower than the measured band gap.", "The remaining notes are on the crystal's structure and ground state.", "In our tests on five chlorides and bromides, the gap in r²SCAN with a U was up to 1.5 eV too narrow.", "r²SCAN+U can choose the wrong magnetic order, or give one to a crystal that really has none."], "caution": "Some of these results are doubtful; see the notes after them.", "values": {"refractive_index_at_long_wavelengths": 1.87, "electronic_permittivity": 3.51, "refractive_index_at_589_nm": 1.93, "birefringence_at_long_wavelengths": 0.001, "birefringence_at_589_nm": 0.001, "abbe_number": 21, "onset_of_direct_absorption_at_1_per_μm_eV": 4.4, "onset_above_band_gap_eV": 0.14, "onset_of_direct_absorption_at_10_per_μm_eV": 4.6, "direct_absorption_at_589_nm_per_μm": 0, "efficiency_of_an_ideal_solar_cell_0.5_μm_thick_by_direct_absorption_percent": 0.0}, "structure": {"cell": {"a": 6.776, "c": 18.209}, "sites": [["Na", "3a", 0, 0, 0], ["Na", "3a", 0, 0, 0.4941], ["Mn", "3a", 0, 0, 0.6986], ["Ge", "3a", 0, 0, 0.2011], ["Cl", "9b", 0.0008, 0.37, 0.4339], ["Cl", "9b", 0.05, 0.6999, 0.2723]], "relaxed_in": "r²SCAN+U (U = 1.7 eV on Mn)", "starting_structure": "a calculated one from the Alexandria database"}, "ground_state": {"method": "r²SCAN+U", "program": "dft", "energy_above_hull_meV_per_atom": 44, "magnetic_order": "antiferromagnetic"}, "notes_on_the_results": {"notes": ["Every transition is moved up by 0.64 eV, which makes the least direct gap 4.33 eV, as in HSE06. The band gap in HSE06 is 4.26 eV, and without phonons nothing is absorbed between the two.", "The transition across r²SCAN+U's least direct gap is weak: its Kane energy 2|p|²/m is 0.02 eV, as a mean over polarisations (0.03 across c and 0.01 along c). The first transition at that point whose mean Kane energy is 1 eV or more lies 0.46 eV higher.", "The polarisations' onsets lie close together: their spread, from where one reaches 1 per μm to where all do, is 0.03 eV.", "Up to 11 eV, the mean ε₂, smoothed by 0.1 eV, has peaks of 4.3 at 4.9 eV and 3.9 at 6.8 eV.", "The order of its spins splits polarisations that the given structure makes alike, so the spread of the onsets is unsure, and the birefringence may owe something to that order."]}, "run_times": {"this_property": ["HSE06 single point with band energies (20 atoms, 12 k-points, bands at 7 k-points, spin-polarised): 3.1 min on 16 vCPUs (Intel Xeon).", "r²SCAN+U single point with independent-particle optics (20 atoms, 100 k-points, 188 bands, k·p interpolation between the k-points, spin-polarised): 2.5 min on 16 vCPUs (AMD EPYC).", "r²SCAN+U single point with independent-particle optics (20 atoms, 100 k-points, 1 k-point for the optics, 55 empty bands, spin-polarised): 95 s on 16 vCPUs (Intel Xeon).", "Together these used 1.9 vCPU-hours."]}}